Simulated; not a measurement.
{"formula": "TeO2", "space_group": "P4_12_12", "property": "a dopant's or impurity's charge states, levels and formation energy", "of": {"defect": "Na on Te's site"}, "series": ["Guests on Te's site in TeO2 (P4_12_12)", "Na on Te's site in different crystals"], "results": {"r²SCAN": {"method": {"name": "r²SCAN supercell at one k-point, searched from several starting structures in PBEsol, corrected for its size, and set against HSE06's band edges, with the energies of the states that are stable or nearly so from a larger supercell of 96 atoms", "program": "VASP 6.6.1 for the supercells and the alignment of the band edges, and our DFT code for the host's permittivities, gap in HSE06 and competing phases, with our own scripts for the search, the relaxations and the size correction", "known_error": "As it's run here, against 16 measured levels of s and p elements on a site (12 in Si or Ge), this method was 0.09 eV off on average, or 7% of the gap (34% at worst), where guessing mid-gap is 31% off. That passed our mark. It gave no value for 2 more. The tests of the method as it's run here weren't blind: the calculation, and our rules for which values count, were refined after results on those cases had been seen, though nothing was fitted to them. Localised holes have come out as much as 0.8 eV too deep, which for Zn in Ga₂O₃ was 108% of the measured depth. Formation energies were checked only for 8 interstitial 3d metals in Si, and were 0.43 eV (16%) from measured ones on average, and mostly too low.", "formation_energies": "They are VASP's, all shifted by under 0.01 eV, which is our DFT code's difference from it on single points at a charge of −3, each with its own elements. That is because VASP's PAW files here are lighter."}, "values": {"host_band_gap_in_HSE06_eV": 4.17, "stable_charges": null, "transition_levels": [{"charges": "-2/-3", "above_valence_band_eV": null, "below_conduction_band_eV": null}], "formation_energy_with_fermi_level_at_valence_band_top_eV": {"-2": null, "-3": 7.67}, "formation_energy_with_fermi_level_in_mid_gap_eV": 1.42, "growth_for_these_energies": {"favours_the_defect": "most", "chemical_potentials_from_elements_at_0_K_eV": {"Na": -2.88, "Te": -0.97}, "in_equilibrium_with": ["O₂ gas at 1000 K and 1 bar", "solid Na₂Te₄O₉ from the Materials Project"]}, "unpaired_electrons": {"-2": 1, "-3": 0}}, "bader_charges": {"method": "Bader's partition of r²SCAN's density in our DFT code, on VASP's structures and spins, in units of e. They are usually much smaller than formal charges.", "by_the_cell's_charge": {"+1": {"guest": 0.91, "atom_that_it_replaces": 2.48, "nearest_neighbours": [{"element": "O", "count": 4, "mean_charge": -1.2, "in_the_perfect_crystal": -1.24}]}, "−1": {"guest": 0.9, "atom_that_it_replaces": 2.48, "nearest_neighbours": [{"element": "O", "count": 4, "mean_charge": -1.2, "in_the_perfect_crystal": -1.24}]}, "−3": {"guest": 0.89, "atom_that_it_replaces": 2.48, "nearest_neighbours": [{"element": "O", "count": 4, "mean_charge": -1.24, "in_the_perfect_crystal": -1.24}]}}}, "second_code": {"method": "Our DFT code repeated the stable states in r²SCAN as single points on VASP's structures and spins, with its own PAW files and its own energies of the elements. It then searched each for a lower electronic state, with the spin free and the atoms held. The structures, the band edges, any change in a larger supercell and any hydrogen-like estimate are taken from the first calculation, so those aren't checked.", "formation_energy_from_the_elements_in_mid_gap": {"VASP_eV": -0.48, "dft_eV": -0.48, "difference_as_percent": -0.4}, "search_by_charge": {"+1": "It found no state more than 0.05 eV lower.", "−1": "It found no state more than 0.05 eV lower.", "−3": "It found no state more than 0.05 eV lower."}}}, "HSE06": {"method": {"name": "HSE06 supercell at one k-point, with the atoms relaxed from where r²SCAN left them after a search in PBEsol, and corrected for its size, with r²SCAN's changes of energy in a larger supercell of 96 atoms", "program": "Our DFT code, after the semilocal runs in VASP 6.6.1, with our own scripts for the search, the relaxations and the size correction", "known_error": "As it's run here, against 18 measured levels of s and p elements on a site (13 in Si or Ge), this method was 0.08 eV off on average, or 9% of the gap (36% at worst), and mostly too high, where guessing mid-gap is 32% off. That passed our mark. The tests of the method as it's run here weren't blind: the calculation, and our rules for which values count, were refined after results on those cases had been seen, though nothing was fitted to them. It usually binds a localised hole less deeply than the study in r²SCAN does."}, "values": {"host_band_gap_eV": 4.2, "stable_charges": [1, -1, -3], "transition_levels": [{"charges": "+1/-1", "above_valence_band_eV": 1.19, "below_conduction_band_eV": 3.0}, {"charges": "-1/-3", "above_valence_band_eV": 1.42, "below_conduction_band_eV": 2.78}]}}, "DD-RSH-CAM": {"method": {"name": "DD-RSH-CAM supercell at one k-point, with the atoms relaxed from where r²SCAN left them after a search in PBEsol, and corrected for its size, with r²SCAN's changes of energy in a larger supercell of 96 atoms", "program": "Our DFT code, after the semilocal runs in VASP 6.6.1, with our own scripts for the search, the relaxations and the size correction", "known_error": "As it's run here, against 16 measured levels of s and p elements on a site (13 in Si or Ge), this method was 0.10 eV off on average, or 10% of the gap (42% at worst), and mostly too high, where guessing mid-gap is 31% off. That passed our mark. It gave no value for 2 more. The tests of the method as it's run here weren't blind: the calculation, and our rules for which values count, were refined after results on those cases had been seen, though nothing was fitted to them. Localised holes have come out over 1 eV too deep, which for Li in MgO is over 150% of the measured depth."}, "values": {"host_band_gap_eV": 4.97, "stable_charges": [1, -1, -3], "transition_levels": [{"charges": "+1/-1", "above_valence_band_eV": 1.58, "below_conduction_band_eV": 3.39}, {"charges": "-1/-3", "above_valence_band_eV": 1.89, "below_conduction_band_eV": 3.08}]}}}, "formation_energy_from_the_elements_in_mid_gap": {"about": "The guest comes from its element at 0 K, and any atom that it replaces returns to its own, so no compound limits their chemical potentials. The Fermi level is in the middle of HSE06's gap, and each method has its own lowest charge there. The elements have r²SCAN's structures and magnetic orders in each method, but for weak moments and moves worth under 0.05 eV, and any change that r²SCAN found in a larger supercell is added in each. Unless it's noted otherwise, the r²SCAN and rev-vdW-DF2 values are VASP's, shifted by our DFT code's difference from it on single points in r²SCAN. The HSE06 value comes from the same code and supercells as its levels, with no dispersion forces. The rev-vdW-DF2 value comes from single points in VASP on r²SCAN's structures and spins, at each charge within 0.5 eV of the lowest in r²SCAN. HSE06's and rev-vdW-DF2's formation energies haven't been checked against measurements.", "r²SCAN": {"program": "VASP, shifted towards our DFT code", "charge": -3, "energy_eV": -0.48}, "HSE06": {"program": "our DFT code", "charge": -3, "energy_eV": -0.7, "by_charge_with_fermi_level_at_valence_band_top_eV": {"+1": 0.36, "−1": 2.75, "−3": 5.59}}, "rev-vdW-DF2": {"program": "VASP, shifted towards our DFT code", "charge": -3, "energy_eV": -0.42}, "agreement": {"on_the_sign": "they agree", "spread_eV": 0.28, "spread_as_percent_of_the_mean_size": 52}}, "explaining_quantities": {"about": "These are for the first supercell, and the charges that came out stable, except those whose energy is only an estimate. Each functional relaxes from the last one's structure, and stops once it's predicted to gain under 8 meV more (16 in r²SCAN, after its first step), so distances may be a few hundredths of an Å off its own minimum, or still the last one's. One k-point can split bonds that should be equal, by as much as 6% for a soft centre in a narrow gap, and so a splitting of that size doesn't show a real distortion. A guest's move off its site may be false too. Orbitals are Kohn–Sham ones at the supercell's one k-point, which misses the band edges, and count from that functional's own valence-band top with no correction for the cell's charge, so they aren't transition levels. The nearest atoms needn't all be bonded.", "host_band_edges_on_r²SCAN's_structure_with_the_mean_potentials_aligned": {"r²SCAN": {"valence_band_top_eV": 0.0, "conduction_band_bottom_eV": 3.41}, "HSE06": {"valence_band_top_eV": -0.56, "conduction_band_bottom_eV": 3.61}}, "host_static_permittivity_in_r²SCAN_principal_values": [19.5, 19.5, 24.2], "r²SCAN": {"moments_and_shares": "within VASP's atomic spheres", "nearest_atoms_of_the_replaced_atom_Å": {"O": [1.88, 1.88, 2.12, 2.12]}, "by_charge": {"+1": {"is_settled": false, "nearest_atoms_Å": {"O": [2.66, 2.67, 2.77, 2.77]}, "guest_off_its_site_Å": 0.29, "largest_move_of_a_host_atom_Å": 1.07, "the_cell's_moment_μB": 0, "highest_filled_orbital": {"eV": 0.25, "percent_on_the_guest": 0}, "lowest_empty_orbital": {"eV": 1.6, "percent_on_the_guest": 0}}, "-1": {"is_settled": false, "nearest_atoms_Å": {"O": [2.23, 2.33, 2.68]}, "guest_off_its_site_Å": 0.18, "largest_move_of_a_host_atom_Å": 1.17, "the_cell's_moment_μB": 0, "highest_filled_orbital": {"eV": 0.15, "percent_on_the_guest": 0}, "lowest_empty_orbital": {"eV": 2.39, "percent_on_the_guest": 0}}, "-3": {"is_settled": false, "nearest_atoms_Å": {"O": [2.23, 2.26, 2.27]}, "guest_off_its_site_Å": 0.18, "largest_move_of_a_host_atom_Å": 0.38, "the_cell's_moment_μB": 0, "highest_filled_orbital": {"eV": 0.22, "percent_on_the_guest": 0}, "lowest_empty_orbital": {"eV": 3.33, "percent_on_the_guest": 0}}}}, "HSE06": {"moments_and_shares": "Hirshfeld's and Voronoi's, in our DFT code", "nearest_atoms_of_the_replaced_atom_Å": {"O": [1.87, 1.87, 2.11, 2.11]}, "by_charge": {"+1": {"nearest_atoms_Å": {"O": [2.66, 2.67]}, "guest_off_its_site_Å": 0.3, "largest_move_of_a_host_atom_Å": 1.11, "the_cell's_moment_μB": 0, "highest_filled_orbital": {"eV": 0.24, "percent_on_the_guest": 0}, "lowest_empty_orbital": {"eV": 2.59, "percent_on_the_guest": 0}}, "-1": {"nearest_atoms_Å": {"O": [2.33, 2.74]}, "guest_off_its_site_Å": 0.21, "largest_move_of_a_host_atom_Å": 1.2, "the_cell's_moment_μB": 0, "highest_filled_orbital": {"eV": 0.08, "percent_on_the_guest": 0}, "lowest_empty_orbital": {"eV": 3.5, "percent_on_the_guest": 0}}, "-3": {"nearest_atoms_Å": {"O": [2.27, 2.28]}, "guest_off_its_site_Å": 0.23, "largest_move_of_a_host_atom_Å": 0.36, "the_cell's_moment_μB": 0, "highest_filled_orbital": {"eV": 0.09, "percent_on_the_guest": 0}, "lowest_empty_orbital": {"eV": 4.13, "percent_on_the_guest": 0}}}}, "DD-RSH-CAM": {"moments_and_shares": "Hirshfeld's and Voronoi's, in our DFT code", "nearest_atoms_of_the_replaced_atom_Å": {"O": [1.85, 1.85, 2.09, 2.09]}, "by_charge": {"+1": {"nearest_atoms_Å": {"O": [2.23, 2.23, 2.7, 2.71]}, "guest_off_its_site_Å": 0.29, "largest_move_of_a_host_atom_Å": 1.19, "the_cell's_moment_μB": 0, "highest_filled_orbital": {"eV": 0.2, "percent_on_the_guest": 0}, "lowest_empty_orbital": {"eV": 3.41, "percent_on_the_guest": 0}}, "-1": {"nearest_atoms_Å": {"O": [2.23, 2.23, 2.29, 2.74]}, "guest_off_its_site_Å": 0.18, "largest_move_of_a_host_atom_Å": 1.24, "the_cell's_moment_μB": 0, "highest_filled_orbital": {"eV": 0.01, "percent_on_the_guest": 0}, "lowest_empty_orbital": {"eV": 4.53, "percent_on_the_guest": 0}}, "-3": {"nearest_atoms_Å": {"O": [2.2, 2.21, 2.26, 2.27]}, "guest_off_its_site_Å": 0.19, "largest_move_of_a_host_atom_Å": 0.37, "the_cell's_moment_μB": 0, "highest_filled_orbital": {"eV": -0.02, "percent_on_the_guest": 0}, "lowest_empty_orbital": {"eV": 4.9, "percent_on_the_guest": 0}}}}}, "structure": {"host": {"relaxed_in": "r²SCAN", "relaxed_by": "our DFT code", "cell": {"a": 4.844, "c": 7.703}, "sites": [["Te", "4a", 0.0299, 0.0299, 0], ["O", "8b", 0.1388, 0.2619, 0.1841]], "starting_structure": "a measured one from the Crystallography Open Database"}, "defect_in_r²SCAN": {"supercell_vectors_Å": [[-9.689, 0.0, 0.0], [0.0, -9.689, 0.0], [-4.844, -4.844, 7.703]], "the_16_nearest_atoms_from_the_guest_by_charge_Å": {"+1, not settled": [["O", -1.14, 1.91, -0.36], ["O", 1.91, -1.14, 0.36], ["O", -1.34, -0.53, 2.23], ["O", -0.53, -1.34, -2.24], ["O", 0.73, 1.07, 2.44], ["O", 1.07, 0.73, -2.45], ["O", -3.18, -1.11, 0.47], ["O", -1.11, -3.19, -0.47], ["Te", -0.2, -0.09, 3.6], ["Te", -0.09, -0.2, -3.61], ["Te", 2.34, -2.11, 1.85], ["Te", -2.11, 2.34, -1.86], ["O", 1.16, -1.47, 3.29], ["O", -1.47, 1.16, -3.3], ["Te", -2.57, -2.24, 1.83], ["Te", -2.24, -2.57, -1.84]], "-1, not settled": [["O", 1.75, -1.31, 0.47], ["O", -1.3, 1.8, -0.32], ["O", 0.62, 1.1, 1.96], ["O", 0.87, 0.63, -2.45], ["O", -0.74, -1.48, -2.28], ["O", -1.34, -0.59, 2.44], ["O", -3.18, -1.09, 0.57], ["O", -1.25, -3.21, -0.41], ["Te", -0.27, -0.26, -3.57], ["Te", -2.28, 2.27, -1.78], ["Te", 2.04, 2.3, 2.08], ["Te", 2.21, -2.31, 1.92], ["O", 3.37, 1.46, -0.68], ["O", -1.71, 1.05, -3.18], ["Te", -0.14, -0.11, 3.79], ["O", 1.04, -1.73, 3.32]], "-3, not settled": [["O", 0.64, 1.2, 1.77], ["O", 1.17, 0.64, -1.8], ["O", 1.78, -1.34, 0.41], ["O", -1.35, 1.77, -0.44], ["O", -1.32, -0.69, 2.46], ["O", -0.67, -1.36, -2.52], ["O", -3.06, -1.12, 0.5], ["O", -1.13, -3.08, -0.54], ["Te", 2.06, 2.34, 1.96], ["Te", 2.34, 2.04, -2.0], ["Te", 2.27, -2.35, 1.85], ["Te", -2.34, 2.25, -1.9], ["Te", -0.11, -0.19, 3.84], ["O", 1.12, -1.8, 3.25], ["O", -1.78, 1.08, -3.28], ["Te", -0.16, -0.13, -3.88]]}}}, "notes": {"on all the methods": ["Charges from +1 to −3 were calculated, in a supercell of 48 atoms whose images lie 9.7 Å apart. There, at one mean-value k-point, away from Γ, VASP relaxed 59 defect structures with PBEsol, and then, with r²SCAN, the best at each charge that the defect held. A relaxation stops, often at its first step in the second functional, once it is predicted to gain under 4 meV more in the first or 8 meV in the second (16 after its first step), and that gain is counted. One that runs out of steps may have up to 50 meV left. The size correction (after Kumagai and Oba) uses a static permittivity of 19 to 24 by axis. Of the structures in PBEsol, 36 began from random distortions, at charges of +1, 0, −1, −2 and −3. Where PBEsol left other forms near the best there, the lowest few were relaxed in r²SCAN too. Last, three in PBEsol began from the best structure of a nearby charge. That stage found no clearly lower state that is counted. Since the first supercell's size can decide between close structures, one more of them, at a charge of −1, was relaxed in r²SCAN in a larger one too. No clearly lower state came of that.", "This Na has no valence electron left to give once the defect's charge is −3, so at −1 and +1 the further holes are on the host's atoms.", "Only the nearest neighbours are listed, so longer bonds may be left out.", "Every value leaves out spin–orbit coupling, which in r²SCAN narrows the host's gap by 0.09 eV (3%).", "The host was relaxed with its symmetry kept. On a coarser k-mesh that both codes took, VASP's gap with the supercell's PAW files differs from our DFT code's in HSE06 by +0.014 eV (+0.3%), and in DD-RSH-CAM by −0.061 eV (−1.2%). The conduction-band bottom is set by our DFT code's gap, so depths below it from VASP's cells would change by as much against VASP's own.", "DD-RSH-CAM's share of exact exchange comes from the electronic permittivity in r²SCAN, and wasn't made self-consistent. Fitted to the screening in the random-phase approximation on r²SCAN's bands, its inverse range is 1.34 Å⁻¹.", "The search can still miss a lower structure. In 91 settled defects of a random sample, twelve further random starting structures at each charge that they held lowered the least energy at some Fermi level by over 0.1 eV in 11, in r²SCAN's first supercell. The median of those falls was 0.4 eV (17% of the gap), and the largest 1.9 eV. Counting unstable charges too, 27 of 424 states fell by over 0.1 eV. This record's values include no such further random structures.", "To scale any error here, 0.1 eV is 2.4% of this crystal's gap in HSE06. The tests and other runs of ours that the methods' notes cite mostly used earlier builds of the programs."], "on r²SCAN": ["Aligned by the mean electrostatic potential, HSE06's valence-band top lies 0.56 eV below r²SCAN's, and its conduction-band bottom 0.20 eV above r²SCAN's, whose gap is 3.41 eV with the supercell's settings. Unless it is said below, a deep level stays put while those edges move, so its depth changes by that edge's shift.", "With r²SCAN, VASP also relaxed the states that are stable or nearly so in a larger supercell, of 96 atoms whose images lie 12.4 Å apart, and corrected them likewise. That changed their energies by −0.17 eV at +1, +0.11 eV at 0, +0.28 eV at −1, 0.00 eV at −2, −0.11 eV at −2 with the hole trapped and −0.02 eV at −3. The results include those changes, while the structures and the relaxation that follows a capture are the first cell's. Any other charge takes the change of the nearest one that was repeated without a trapped carrier. Counting from the valence-band top, the first cell alone gave (+1/−1) at 1.11 eV; (−1/−3) at 1.64 eV. Not all of that is settled. A still larger cell might move (+1/−1) and (−1/−3) by up to as much again, either way.", "At a charge of −3, it has 4 O at 2.23 to 2.27 Å, where Te had 4 O at 1.88 to 2.13 Å. At a charge of −1, it has 4 O at 2.23 to 2.68 Å, where Te had 4 O at 1.88 to 2.13 Å, and one O atom has moved 1.2 Å away from the defect's site.", "The following capture's numbers are only for information, and aren't settled, since the energy of one of its two charges isn't. At a charge of +1 the defect can capture an electron from the conduction-band bottom, which frees 2.62 eV. The atoms then move, by 5.2 amu^½ Å in mass-weighted distance, and give 1.06 eV to phonons, so the emission peaks at 1.55 eV. Of that relaxation, 0.21 eV is the correction for the cell's size, mostly for the ions' polarisation beyond it. The motion and its forces are only those within the cell. By the forces that set off that motion, the phonons' mean energy is 44 meV, and so the Huang–Rhys factor is 24. That makes the band 0.51 eV wide at half its height in the cold, and 0.61 eV at 300 K. The two states' parabolas cross 0.57 eV up, which is the classical barrier to capture without light. Any error in HSE06's gap passes into these energies. This capture is at the level (+1/0), 1.55 eV above the valence-band top and 2.62 eV below the conduction-band bottom. That isn't among the levels above, since the state at a charge of 0 misses being stable by 0.21 eV where it comes nearest. In that state, with one unpaired electron and 72% of the atoms' spin on four O and one Te, it has 5 O at 2.26 to 2.71 Å, where Te had 4 O at 1.88 to 2.13 Å (of which 1 O is now 2.95 Å away), and lies 0.4 Å off the site, and one O atom has moved 1.2 Å away from the defect's site.", "The charge −2 misses being stable by 0.15 eV. But its hole is taken to move with the valence-band top from r²SCAN to HSE06, which adds 0.56 eV, while those at −1 aren't, with much the same bonds to the guest. So it may be stable, and its energy and levels aren't settled. Whether a charge more positive than −2 is stable isn't known, since that turns on an energy that this method can't give.", "These numbers aren't settled, and are only for information. The charges that came out stable are +1, −1 and −3. With the Fermi level at the valence-band top, the formation energy came out at 2.02 eV at a charge of +1, 3.57 eV at 0, 4.70 eV at −1 and 6.33 eV at −2. A localised carrier's energy is from an orbital of the distorted cell without it, and moves with its band edge from r²SCAN to HSE06. Counted from the valence-band top, the runs put the level (+1/−1) at 1.34 eV and the level (−1/−3) at 1.49 eV.", "O₂ is taken as no richer than at 1000 K and 1 bar, and all else is at 0 K. With the Fermi level less than 1.61 eV below the conduction-band bottom its energy is below zero, so it would form until it had pushed the Fermi level back.", "HSE06 often makes so wide a gap too narrow, by a few tenths of an eV or, in the widest, by over 2 eV, so levels may lie further from one edge or both than is given, and one just inside the true gap may be missed. The edges' error also passes into the formation energies of charged states, and of those with a shallow or localised carrier.", "The chemical potentials rest on energies at 0 K in r²SCAN, by our DFT code, of the elements, the host and any competing phases, each relaxed within its symmetry and searched for lower magnetic states in small cells. Those phases were picked from lists of known and predicted crystals by earlier calculations and learned potentials' estimates, so one may have been missed. Unmeasured cells that seem to be only the host with a little of the guest weren't counted.", "By these energies, which may misrank them, this crystal lies at least 3 meV per atom above another form of its formula. Competing phases that are at least four fifths that formula were raised by as much for that part of their atoms, or that difference would count many times over.", "Between the charges +1 and −1 this Na's Bader charge changes by only 0.01 e, so the carriers that make that difference probably lie mostly on the host's atoms.", "Between the charges −1 and −3 this Na's Bader charge changes by only 0.01 e, so the carriers that make that difference probably lie mostly on the host's atoms."], "on HSE06": ["Our DFT code then relaxed the perfect cell and six of the defect's structures in HSE06, on the same lattice. The perfect cell's atoms moved by up to 0.02 Å, which gained 0.09 eV, and the defect's structures were given the same moves beforehand. The valence-band top and the gap of 4.20 eV are HSE06's by our DFT code for the crystal's own cell, whose atoms were relaxed likewise, but on a k-mesh and with its symmetry kept. That widened the gap by 0.03 eV.", "At each structure's end our DFT code searched for a lower electronic state, with the net spin free. The atoms were held in that search, so it can miss a state that is lower only once they have moved. For the states that count it found none more than 0.03 eV lower.", "With r²SCAN, VASP also relaxed the states that are stable or nearly so in a larger supercell, of 96 atoms whose images lie 12.4 Å apart, and corrected them likewise. That changed their energies by −0.17 eV at +1, +0.11 eV at 0, +0.28 eV at −1, −0.11 eV at −2 and −0.02 eV at −3. HSE06 wasn't run in that cell, and its energies at those charges are given the same changes. A still larger cell might move a level by up to as much again, either way. Any other charge takes the change of the nearest one that was repeated without a trapped carrier. Where its own hole is spread and not trapped, that state takes the change of the one without it.", "As the Fermi level rises through the gap, the defect's charge goes from +1 to −1, then −3. (+1/−1) lies 1.19 eV above the valence-band top and 3.00 eV below the conduction-band bottom. It takes more than one electron at once (negative U), and there the charge 0 lies 0.32 eV higher. (−1/−3) lies 1.42 eV above the valence-band top and 2.78 eV below the conduction-band bottom. It takes more than one electron at once (negative U), and there the charge −2 lies 0.23 eV higher.", "Counting from the valence-band top, the study from r²SCAN's energies, in HSE06's gap of 4.17 eV on r²SCAN's structure, has (+1/−1) at 1.34 eV; (−1/−3) at 1.49 eV. Not all of that study's levels are settled.", "The defect's own relaxation in HSE06 gained 0.07 eV at +1, 0.07 eV at 0, 0.07 eV at −1, 0.02 eV at −2 and 0.03 eV at −3.", "The following capture's numbers are only for information, and aren't settled, since one of its two states isn't counted as stable. At a charge of −1 the defect can capture an electron from the conduction-band bottom, which frees 2.55 eV. The atoms then move, by 5.5 amu^½ Å in mass-weighted distance, and give 1.70 eV to phonons, so the emission peaks at 0.85 eV. Of that relaxation, 0.34 eV is the correction for the cell's size, mostly for the ions' polarisation beyond it. The motion and its forces are only those within the cell. By the forces that set off that motion, the phonons' mean energy is 57 meV, and so the Huang–Rhys factor is 30. That makes the band 0.73 eV wide at half its height in the cold, and 0.82 eV at 300 K. The two states' parabolas cross 0.11 eV up, which is the classical barrier to capture without light. Any error in HSE06's gap passes into these energies. This capture is at the level (−1/−2), 1.65 eV above the valence-band top and 2.55 eV below the conduction-band bottom. That isn't among the levels above, since the state at a charge of −2 misses being stable by 0.23 eV where it comes nearest.", "HSE06 often makes so wide a gap too narrow, by a few tenths of an eV or, in the widest, by over 2 eV, so levels may lie further from one edge or both than is given, and one just inside the true gap may be missed."], "on DD-RSH-CAM": ["Our DFT code then relaxed the perfect cell and six of the defect's structures in DD-RSH-CAM, on the same lattice. The perfect cell's atoms moved by up to 0.05 Å, which gained 0.74 eV, and the defect's structures were given the same moves beforehand. The valence-band top and the gap of 4.97 eV are DD-RSH-CAM's by our DFT code for the crystal's own cell, whose atoms were relaxed likewise, but on a k-mesh and with its symmetry kept. That widened the gap by 0.08 eV. DD-RSH-CAM's share of exact exchange falls from 100% at short range to 20% at long range, which is the inverse of the crystal's electronic permittivity, and is half way between at 0.4 Å.", "At each structure's end our DFT code searched for a lower electronic state, with the net spin free. The atoms were held in that search, so it can miss a state that is lower only once they have moved. For the states that count it found none more than 0.03 eV lower.", "With r²SCAN, VASP also relaxed the states that are stable or nearly so in a larger supercell, of 96 atoms whose images lie 12.4 Å apart, and corrected them likewise. That changed their energies by −0.17 eV at +1, +0.11 eV at 0, +0.28 eV at −1, −0.11 eV at −2 and −0.02 eV at −3. DD-RSH-CAM wasn't run in that cell, and its energies at those charges are given the same changes. A still larger cell might move a level by up to as much again, either way. Any other charge takes the change of the nearest one that was repeated without a trapped carrier. Where its own hole is spread and not trapped, that state takes the change of the one without it.", "As the Fermi level rises through the gap, the defect's charge goes from +1 to −1, then −3. (+1/−1) lies 1.58 eV above the valence-band top and 3.39 eV below the conduction-band bottom. It takes more than one electron at once (negative U), and there the charge 0 lies 0.34 eV higher. (−1/−3) lies 1.89 eV above the valence-band top and 3.08 eV below the conduction-band bottom. It takes more than one electron at once (negative U), and there the charge −2 lies 0.30 eV higher.", "Counting from the valence-band top, the study from r²SCAN's energies, in HSE06's gap of 4.2 eV, has (+1/−1) at 1.34 eV; (−1/−3) at 1.49 eV. That puts (+1/−1) 2.83 eV and (−1/−3) 2.68 eV below HSE06's conduction-band bottom. Not all of that study's levels are settled.", "At a charge of −3, it has 4 O at 2.20 to 2.27 Å, where Te had 4 O at 1.85 to 2.10 Å. At a charge of −1, it has 3 O at 2.23 to 2.29 Å, where Te had 4 O at 1.85 to 2.10 Å (of which 1 O is now 2.74 Å away), and one O atom has moved 1.2 Å away from the defect's site. At a charge of +1, it has 4 O at 2.23 to 2.71 Å, where Te had 4 O at 1.85 to 2.10 Å (of which 2 O are now 2.84 Å away), and lies 0.3 Å off the site, and 2 O atoms have moved 1.2 Å away from the defect's site.", "The defect's own relaxation in DD-RSH-CAM gained 0.39 eV at +1, 0.35 eV at 0, 0.29 eV at −1, 0.07 eV at −2 and 0.06 eV at −3.", "The following capture's numbers are only for information, and aren't settled, since one of its two states isn't counted as stable. At a charge of −1 the defect can capture an electron from the conduction-band bottom, which frees 2.78 eV. The atoms then move, by 6.1 amu^½ Å in mass-weighted distance, and give 1.84 eV to phonons, so the emission peaks at 0.93 eV. Of that relaxation, 0.35 eV is the correction for the cell's size, mostly for the ions' polarisation beyond it. The motion and its forces are only those within the cell. By the forces that set off that motion, the phonons' mean energy is 55 meV, and so the Huang–Rhys factor is 34. That makes the band 0.75 eV wide at half its height in the cold, and 0.84 eV at 300 K. The two states' parabolas cross 0.12 eV up, which is the classical barrier to capture without light. Any error in DD-RSH-CAM's gap passes into these energies. This capture is at the level (−1/−2), 2.19 eV above the valence-band top and 2.78 eV below the conduction-band bottom. That isn't among the levels above, since the state at a charge of −2 misses being stable by 0.30 eV where it comes nearest.", "In our tests on oxides of Zn, Cd or main-group metals, DD-RSH-CAM's gap was usually wider than the measured one, in nine of them by 0.7 eV on average. So this gap may be too wide, and levels may lie nearer one edge or both than is given."]}, "run_times": ["HSE06 single point, with a search for lower states, in our DFT code, 2 runs (48 atoms): 247 to 617 s each on 8 vCPUs (Intel Xeon).", "HSE06 relaxation, with a search for lower states, in our DFT code, 7 runs (48 atoms): 159 to 1,007 s each on 8 vCPUs (AMD EPYC, Intel Xeon).", "HSE06 band edges of the host in our DFT code (12 atoms): 13 s on 16 vCPUs (AMD EPYC).", "HSE06 relaxation of the host's own cell in our DFT code (12 atoms): 64 s on 8 vCPUs (Intel Xeon).", "HSE06 band edges of the host in our DFT code (12 atoms): 73 s on 8 vCPUs (Intel Xeon).", "DD-RSH-CAM single point, with a search for lower states, in our DFT code, 2 runs (48 atoms): 354 to 761 s each on 8 vCPUs (Intel Xeon).", "DD-RSH-CAM relaxation, with a search for lower states, in our DFT code, 8 runs (48 atoms): 443 to 2,731 s each on 8 vCPUs (AMD EPYC, Intel Xeon).", "DD-RSH-CAM band edges of the host in our DFT code (12 atoms): 32 s on 16 vCPUs (AMD EPYC).", "DD-RSH-CAM relaxation of the host's own cell in our DFT code (12 atoms): 380 s on 8 vCPUs (Intel Xeon).", "DD-RSH-CAM band edges of the host in our DFT code (12 atoms): 66 s on 8 vCPUs (AMD EPYC).", "HSE06 single point of a reference in our DFT code, 2 runs (1 to 3 atoms): 18 to 43 s each on 8 vCPUs (AMD EPYC).", "r²SCAN single point, with a search for lower states, in our DFT code, 4 runs (48 atoms): 45 to 82 s each on 8 vCPUs (Intel Xeon).", "r²SCAN single point of a reference in our DFT code, 2 runs (1 to 3 atoms): 4 to 10 s each on 8 vCPUs (AMD EPYC).", "G₀W₀ of the host in our DFT code (12 atoms): 9 s on 16 vCPUs (AMD EPYC).", "G₀W₀ of a doped supercell in our DFT code, 3 runs (48 atoms): 36 to 173 s each on 16 vCPUs (AMD EPYC)."]}